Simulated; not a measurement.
{"formula": "YCl3", "space_group": "C2/m", "property": "relaxed structure and ground state", "method": {"name": "rVV10", "program": "VASP 6.6.1", "in_general": "The crystal is relaxed with density functional theory in VASP, a plane-wave PAW code, using rVV10, a nonlocal van der Waals functional, with spin. DFT starts from a learned potential's guess (PET-MAD or PET-OMat) where that lies near the starting structure, and from the starting structure too where the guess goes far. A few collinear magnetic orders are tried wherever a moment survives, and the relaxation keeps the starting symmetry unless such an order lowers it. All this is at 0 K, for perfectly ordered crystals, without zero-point energy, spin–orbit coupling or a Hubbard U. VASP gives the energies, forces and stresses, and our own optimiser moves the atoms and the cell, with the stress corrected for the finite cutoff."}, "values": {"volume_Å3_per_atom": 29.87, "density_g_per_cm3": 2.71, "formation_energy_eV_per_atom": -2.498, "band_gap_eV": 4.29, "least_direct_gap_eV": 4.38, "magnetic_order": "none"}, "structure": {"cell": {"a": 6.864, "b": 11.908, "c": 6.279, "beta": 111.39}, "sites": [["Y", "4g", 0, 0.1655, 0], ["Cl", "4i", 0.225, 0, 0.2588], ["Cl", "8j", 0.2414, 0.1768, 0.7515]], "relaxed_in": "rVV10", "starting_structure": "a measured one from the Crystallography Open Database", "before_relaxation": {"space_group": "C2/m", "cell": {"a": 6.92, "b": 11.94, "c": 6.44, "beta": 111}, "sites": [["Y", "4g", 0, 0.166, 0], ["Cl", "4i", 0.211, 0, 0.247], ["Cl", "8j", 0.229, 0.179, 0.76]]}}, "measured": ["Measured at an unlisted temperature: a = 6.920 Å, b = 11.940 Å, c = 6.440 Å and β = 111.00° (Templeton and Carter, Journal of Physical Chemistry 58, 940, 1954; COD 1528118). The relaxed volume is 3.8% smaller. In the measured cell, the relaxed fractional coordinates put every atom within 0.12 Å of its measured place."], "notes_on_the_results": {"notes": ["Relaxed YCl₃: space group C2/m, 8 atoms in the primitive cell, 29.87 Å³ per atom, 2.71 g/cm³", "Neighbours: Y has 6 Cl at 2.66 Å [YCl₆ octahedron, angles 83 to 93°]. Cl1 has 2 Y at 2.66 Å (96° apart). Cl2 has 2 Y at 2.66 Å (97° apart). The shortest Y–Y distance is 3.94 Å.", "The strongest bonds, judged by their lengths, form layers, and the shortest contact between those is Cl–Cl at 3.65 Å.", "Formation energy: −2.498 eV per atom, from hcp Y (space group P6_3/mmc) and Cl₂ molecules.", "Magnetism: no moments survive from a start with parallel spins.", "Band gap (rVV10): 4.29 eV, indirect, from Γ to the zone-boundary point k = (0, 1, 0). The least direct gap is 4.38 eV, at the zone-boundary point k = (0, 1, 0). Here k is in the reciprocal axes of the conventional cell."]}, "run_times": {"this_calculation": ["VASP, rVV10 single point (8 atoms, 3×3×3 k-mesh, spin-polarised, light settings): 52 s on 16 vCPUs (AMD EPYC).", "The learned potential PET-OMat, finite-difference Hessian to precondition DFT's relaxation, 3 runs (8 atoms): 11 to 12 s each on 4 vCPUs (AMD EPYC), summing to 34 s.", "VASP, rVV10 relaxation, 3 runs (8 atoms): from 3.4 min (3×3×3 k-mesh, 8 steps) to 4.1 min (3×3×3 k-mesh, 6 steps) on 16 vCPUs (AMD EPYC), summing to 11 min.", "VASP, rVV10 single point with band energies (8 atoms, 36 k-points, bands at 107 k-points): 1.8 min on 16 vCPUs (AMD EPYC).", "Together these used 3.7 vCPU-hours."]}}